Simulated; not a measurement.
{"material": "amorphous SiO₂/largely crystalline HfO₂ with an oxide layer of 50% Bi and 50% Sc, at 3.6×10¹⁴ cations/cm²", "family": "thinner and thicker dipole layers between amorphous silica and largely crystalline hafnia", "design": {"dopant": "Sc", "codopant": "Bi", "share": 50, "cations": 4}, "added_cations_1e14_per_cm2": {"Bi": 1.81, "Sc": 1.81}, "method": "Learned potentials made this structure. NEP89 quenched the two films, and PET-MAD relaxed them, and then, with every mass set to 25 u, melted the middle of the stack at 5000 K, held it at 3200 K for 4.5 ps, cooled it to 1400 K in 9 ps and then to 100 K, and relaxed it. r²SCAN at 500 eV (PAW, Γ point, dipole correction) then relaxed it for up to 12 steps, towards 0.12 eV/Å. Atoms tagged 0 stayed where the potentials put them, and those tagged 2 moved as one body. The undoped stacks' and crystalline oxides' values were calculated beforehand in the DFT code, with the same PAW files. A threshold shift is the vacuum step of a blank, which is the same stack with a layer of HfO₂, less this stack's. The blank's layer has as many cations as this one. What HSE06 adds to the blank is taken from a blank with eight. No cell was tested for whether bonds still join the silica to the hafnia.", "check_against_measurements": "At this dose the method failed its check. With La, Al and Y, mean shifts from the blank were 0.165 V off, where predicting no shift gives 0.166, though the three came out in the measured order. From the stack with no layer, which wasn't the check's zero, they were 0.05 V off. The measured values were interpolated or scaled from other doses, and the other elements and quantities are unchecked at this one. No measured shift was compared for Bi. Measured with Sc alone, in other stacks: −0.05 V for a whole film of its oxide, with fixed charge taken out (Adachi et al., ECS Transactions 11(4), 157, 2007).", "limits": "There is no silicon channel, gate metal or fixed charge, and the layer was put at the interface by hand. The potentials have no explicit long-range electrostatics. PET-MAD's energies favour large dipoles more than r²SCAN's do, so it probably exaggerates differences between layers. The slab's free faces can set its gap. The melt's height is fixed by an assumed volume for each oxide, which the added thickness mostly repeats.", "note": "This is one small glass. Its step scatters from glass to glass by 0.6 to 1.2 V, depending on the layer, so only the mean of many is a prediction. A state's shares are as the DFT code divides it among the atoms, and another division would give other shares.", "zero_of_the_shifts": "The blank only adds HfO₂ to HfO₂, which should shift nothing, yet its vacuum step lies 0.21 ± 0.05 V from that of the stack with no layer, for an unknown cause. So the zero of these shifts is unsure by about that much, and those from the blank were mostly more negative than the measured ones.", "threshold_shift_of_all_cells_V": {"mean": -0.332, "standard_error": 0.062, "cells": 126, "mean_from_the_stack_with_no_layer": -0.119}, "r2SCAN": {"vacuum_step_hafnia_less_silica_eV": -0.142, "slab_gap_eV": 3.272, "highest_filled_state_shares": {"Si": 0.0, "O": 0.95, "Hf": 0.05, "Bi": 0.0, "Sc": 0.0}, "lowest_empty_state_shares": {"Si": 0.03, "O": 0.44, "Hf": 0.06, "Bi": 0.44, "Sc": 0.02}, "threshold_shift_V": -1.831, "largest_force_left_eV_per_angstrom": 0.429, "dopants": {"Bi": {"effective_coordination_number": 3.1, "oxygen_bond_angstrom": 2.132, "share_of_its_oxygens_on_Si": 0.71, "share_of_its_oxygens_on_Hf": 0.57}, "Sc": {"effective_coordination_number": 4.73, "oxygen_bond_angstrom": 2.048, "share_of_its_oxygens_on_Si": 0.7, "share_of_its_oxygens_on_Hf": 0.5}}, "Si_O_Si_bridges": 40, "oxygens_on_one_Si": 16, "O_O_bonds": 0}, "structure_from_the_learned_potentials": {"cell_angstrom": [10.5, 10.5, 28.0], "elements": "Si O O O O O Si Si Si O O Si O O O O Si O Si O O Si Si O O O Si O O Si O O Si Si O Si O Si O O Si Si Si O O O O O Si O O O O O O O O O Si O O O Si O Si O Si O O O Si O Hf Hf Hf O O O O O O O O O O O O Hf Hf Hf O O Hf Hf Hf O Hf Hf O Hf Hf O O O O O Hf O O O Hf Hf O Hf O O O Hf O Hf O O O O O O O O Hf O O O O O O Hf Hf Hf O Hf O O O O O Bi O Bi O Sc O O Sc O", "tags": "1110001011101001010110000001010001111000110010010101001010110110100101012222112221122111111211222121212111221111211122122111122222122121222111221111111111", "positions_angstrom": [[8.723, 6.798, 11.021], [9.005, 5.535, 9.992], [5.184, 0.83, 10.412], [1.648, 9.165, 5.725], [3.771, 7.743, 5.347], [7.476, 1.032, 5.988], [0.752, 3.296, 13.61], [8.667, 5.42, 8.402], [3.969, 8.499, 11.09], [1.889, 2.895, 14.734], [7.627, 10.214, 10.109], [5.131, 8.196, 6.134], [1.224, 0.505, 14.27], [7.151, 5.95, 8.282], [3.136, 3.356, 7.291], [0.906, 1.401, 16.745], [9.757, 3.975, 6.379], [4.51, 7.596, 12.376], [4.71, 3.02, 7.263], [3.562, 2.895, 10.922], [1.812, 4.217, 9.573], [0.182, 9.459, 6.341], [2.316, 7.725, 6.044], [6.136, 0.165, 8.011], [9.752, 8.157, 6.004], [8.655, 4.036, 7.568], [6.038, 0.501, 6.451], [5.99, 0.927, 16.479], [9.465, 2.635, 5.574], [2.273, 3.836, 11.085], [4.958, 1.707, 6.325], [1.26, 6.576, 5.624], [10.224, 6.617, 6.189], [6.095, 10.258, 9.608], [0.853, 4.951, 13.847], [6.152, 2.522, 13.019], [5.959, 9.201, 14.625], [5.891, 5.716, 7.293], [1.317, 1.88, 8.592], [0.708, 3.971, 7.096], [4.976, 2.396, 10.357], [2.234, 5.762, 13.388], [0.189, 0.71, 8.751], [9.818, 6.382, 7.76], [9.146, 10.179, 12.362], [0.458, 9.828, 7.917], [9.933, 0.17, 5.626], [7.056, 1.302, 13.566], [9.016, 1.282, 6.342], [1.209, 3.086, 12.049], [6.062, 6.858, 6.119], [10.275, 0.258, 10.221], [9.345, 1.273, 7.962], [4.539, 5.926, 8.184], [3.41, 7.402, 10.019], [2.402, 7.455, 7.654], [9.274, 6.432, 12.469], [9.585, 5.311, 5.451], [6.885, 5.062, 14.767], [2.692, 5.184, 11.93], [4.741, 8.423, 7.705], [5.277, 8.987, 10.241], [1.862, 1.426, 15.458], [5.104, 2.772, 8.807], [9.048, 9.824, 10.816], [5.697, 9.625, 5.628], [1.774, 3.389, 8.161], [7.103, 6.979, 11.09], [5.662, 4.224, 6.693], [1.584, 7.237, 13.356], [3.788, 7.325, 8.461], [9.322, 8.236, 10.506], [4.352, 4.5, 22.213], [7.852, 9.752, 22.231], [6.102, 1.835, 21.116], [7.852, 0.72, 20.838], [2.589, 7.392, 19.003], [4.134, 7.261, 16.396], [6.104, 8.458, 22.6], [4.353, 3.246, 20.628], [7.856, 8.501, 20.646], [3.368, 0.998, 15.939], [6.096, 2.964, 11.414], [6.1, 5.647, 22.645], [6.099, 0.401, 22.652], [7.626, 5.454, 18.024], [4.274, 3.224, 17.233], [1.669, 9.291, 13.358], [4.361, 7.891, 18.36], [5.069, 0.453, 14.814], [6.128, 7.456, 19.049], [4.352, 0.719, 20.831], [4.703, 7.76, 14.536], [0.768, 0.531, 18.523], [4.352, 9.754, 22.228], [0.852, 0.72, 20.832], [0.852, 4.501, 22.218], [6.078, 4.04, 17.997], [4.354, 8.499, 20.644], [7.792, 1.022, 17.634], [7.851, 4.499, 22.216], [2.764, 9.417, 11.643], [2.602, 0.404, 22.649], [8.467, 5.249, 15.131], [6.252, 6.366, 13.958], [0.068, 7.031, 16.186], [2.604, 7.089, 21.125], [9.599, 3.208, 22.591], [9.552, 1.462, 18.835], [8.319, 9.63, 18.087], [3.639, 5.087, 16.577], [0.935, 7.046, 17.97], [9.605, 8.46, 22.601], [7.928, 7.65, 18.392], [6.71, 3.958, 13.57], [0.587, 9.188, 17.636], [7.853, 5.975, 20.833], [9.601, 1.838, 21.12], [10.259, 8.804, 14.343], [9.604, 7.091, 21.126], [2.604, 5.648, 22.646], [4.38, 9.77, 17.932], [8.081, 7.755, 16.414], [9.718, 6.897, 18.951], [2.557, 1.349, 18.936], [2.603, 3.208, 22.584], [0.848, 3.247, 20.634], [9.603, 0.403, 22.653], [2.602, 1.837, 21.114], [7.852, 3.248, 20.631], [7.787, 3.02, 17.082], [9.602, 5.648, 22.646], [0.854, 5.972, 20.832], [3.379, 9.312, 14.344], [0.852, 8.498, 20.644], [9.544, 9.042, 16.226], [0.852, 9.754, 22.227], [6.103, 7.09, 21.124], [6.101, 3.206, 22.585], [4.326, 1.245, 17.924], [1.858, 5.38, 17.283], [4.724, 5.531, 18.182], [4.354, 5.973, 20.827], [2.602, 8.46, 22.598], [8.763, 0.406, 15.866], [5.696, 5.789, 11.901], [5.902, 4.736, 15.986], [9.22, 4.528, 17.061], [9.83, 2.671, 13.876], [8.992, 0.872, 13.893], [6.101, 1.931, 18.83], [4.719, 2.026, 13.568], [10.035, 6.702, 14.214], [3.45, 5.679, 14.442]]}, "structure_after_r2SCAN": {"cell_angstrom": [10.5, 10.5, 28.0], "elements": "Si O O O O O Si Si Si O O Si O O O O Si O Si O O Si Si O O O Si O O Si O O Si Si O Si O Si O O Si Si Si O O O O O Si O O O O O O O O O Si O O O Si O Si O Si O O O Si O Hf Hf Hf O O O O O O O O O O O O Hf Hf Hf O O Hf Hf Hf O Hf Hf O Hf Hf O O O O O Hf O O O Hf Hf O Hf O O O Hf O Hf O O O O O O O O Hf O O O O O O Hf Hf Hf O Hf O O O O O Bi O Bi O Sc O O Sc O", "tags": "1110001011101001010110000001010001111000110010010101001010110110100101012222112221122111111211222121212111221111211122122111122222122121222111221111111111", "positions_angstrom": [[8.848, 6.833, 11.011], [9.037, 5.553, 9.976], [5.623, 0.944, 10.516], [1.648, 9.165, 5.725], [3.771, 7.743, 5.347], [7.476, 1.032, 5.988], [0.986, 3.366, 13.617], [8.667, 5.42, 8.402], [4.046, 8.602, 11.046], [2.185, 2.942, 14.657], [7.798, 10.043, 9.923], [5.131, 8.196, 6.134], [1.479, 0.587, 14.102], [7.151, 5.95, 8.282], [3.136, 3.356, 7.291], [1.314, 1.354, 16.625], [9.757, 3.975, 6.379], [4.623, 7.733, 12.321], [4.71, 3.02, 7.263], [3.646, 2.722, 10.935], [1.929, 4.187, 9.575], [0.182, 9.459, 6.341], [2.316, 7.725, 6.044], [6.136, 0.165, 8.011], [9.752, 8.157, 6.004], [8.655, 4.036, 7.568], [6.038, 0.501, 6.451], [6.432, 1.066, 16.458], [9.465, 2.635, 5.574], [2.436, 3.783, 11.073], [4.958, 1.707, 6.325], [1.26, 6.576, 5.624], [10.224, 6.617, 6.189], [6.251, 10.277, 9.592], [1.096, 5.008, 13.826], [6.433, 2.922, 12.902], [5.838, 9.582, 14.338], [5.891, 5.716, 7.293], [1.317, 1.88, 8.592], [0.708, 3.971, 7.096], [5.126, 2.442, 10.365], [2.408, 5.855, 13.243], [0.189, 0.71, 8.751], [9.818, 6.382, 7.76], [9.041, 10.301, 12.317], [0.458, 9.828, 7.917], [9.933, 0.17, 5.626], [7.291, 1.683, 13.534], [9.016, 1.282, 6.342], [1.318, 3.111, 12.03], [6.062, 6.858, 6.119], [10.35, 0.277, 10.24], [9.345, 1.273, 7.962], [4.539, 5.926, 8.184], [3.462, 7.474, 10.018], [2.402, 7.455, 7.654], [9.272, 6.351, 12.46], [9.585, 5.311, 5.451], [7.201, 5.327, 14.638], [2.938, 5.121, 11.874], [4.741, 8.423, 7.705], [5.321, 9.091, 10.176], [2.208, 1.431, 15.298], [5.104, 2.772, 8.807], [9.14, 9.81, 10.816], [5.697, 9.625, 5.628], [1.774, 3.389, 8.161], [7.257, 7.191, 10.996], [5.662, 4.224, 6.693], [1.588, 7.216, 12.95], [3.788, 7.325, 8.461], [9.586, 8.246, 10.614], [4.739, 4.592, 22.084], [8.239, 9.844, 22.102], [6.488, 1.927, 20.987], [8.239, 0.812, 20.71], [2.954, 7.471, 18.873], [4.584, 7.271, 16.332], [6.49, 8.55, 22.472], [4.74, 3.338, 20.499], [8.242, 8.593, 20.517], [3.757, 1.036, 15.692], [6.235, 3.231, 11.285], [6.486, 5.739, 22.517], [6.485, 0.493, 22.523], [7.971, 5.552, 17.896], [4.663, 3.252, 17.054], [1.706, 9.288, 13.234], [4.732, 7.973, 18.255], [5.597, 0.96, 14.732], [6.494, 7.523, 18.928], [4.739, 0.811, 20.702], [4.777, 7.958, 14.476], [1.161, 0.563, 18.431], [4.738, 9.846, 22.099], [1.238, 0.812, 20.703], [1.238, 4.593, 22.09], [6.446, 4.112, 17.842], [4.741, 8.591, 20.516], [8.216, 1.132, 17.629], [8.237, 4.591, 22.088], [2.908, 9.578, 11.597], [2.988, 0.496, 22.52], [8.767, 5.447, 15.054], [6.465, 6.63, 13.93], [0.363, 7.143, 16.041], [2.99, 7.181, 20.996], [9.985, 3.3, 22.463], [9.982, 1.58, 18.725], [8.811, 9.729, 18.016], [4.0, 5.147, 16.423], [1.309, 7.15, 17.809], [9.992, 8.552, 22.473], [8.294, 7.748, 18.312], [7.128, 4.336, 13.311], [0.985, 9.242, 17.5], [8.239, 6.067, 20.704], [9.988, 1.93, 20.991], [10.368, 8.867, 14.161], [9.99, 7.183, 20.998], [2.99, 5.74, 22.517], [4.755, 9.847, 17.783], [8.353, 7.922, 16.334], [10.099, 6.976, 18.8], [2.934, 1.409, 18.811], [2.99, 3.3, 22.455], [1.234, 3.339, 20.506], [9.99, 0.495, 22.524], [2.989, 1.929, 20.986], [8.238, 3.34, 20.502], [8.205, 3.094, 16.984], [9.988, 5.74, 22.518], [1.24, 6.064, 20.703], [3.042, 8.864, 14.494], [1.239, 8.59, 20.516], [9.872, 9.13, 16.134], [1.238, 9.846, 22.098], [6.489, 7.182, 20.996], [6.487, 3.298, 22.456], [4.709, 1.314, 17.853], [2.232, 5.482, 17.111], [5.077, 5.54, 18.067], [4.74, 6.065, 20.699], [2.989, 8.552, 22.47], [9.076, 0.504, 15.778], [5.876, 6.0, 11.87], [6.253, 4.778, 15.809], [9.584, 4.654, 16.936], [10.056, 2.8, 13.971], [9.222, 1.017, 13.849], [6.485, 2.007, 18.747], [5.02, 2.591, 13.572], [10.245, 6.762, 14.085], [3.617, 5.926, 14.316]]}, "run_times": ["melt and quench of 2 cells with the learned potential PET-MAD, 64 runs (154 atoms): 2,175 to 4,203 s each on 4 vCPUs (AMD EPYC, Intel Xeon).", "r²SCAN relaxation, 128 runs (154 atoms): 75 to 1,168 s each on 16 vCPUs (AMD EPYC, Intel Xeon).", "HSE06 single point, 4 runs (154 atoms): 345 to 671 s each on 16 vCPUs (AMD EPYC, Intel Xeon)."]}